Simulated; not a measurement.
{"series": "Reduction of M(IV) with 2 × chloride, at a net charge of 0, to M(II), with a proton for each electron", "what_changes": "the element M", "about": "These values are gathered from the members' own records, and the series may have further members that aren't given here. A pair of members is compared in the methods that have both. The methods disagree on it if two put it in opposite orders, each by more than any stated margin, and it's otherwise too close to tell if one is within that margin. Signs are counted likewise. A percentage is null where the mean size is within the margin. Agreement between methods doesn't show that they're right.", "quantities": [{"quantity": "standard potential against the hydrogen electrode, in V, with 12 outer waters", "methods_and_checks": ["Single points in def2-TZVPD and SMD water, with any CCSD(T) in a local approximation (DLPNO) and near its basis limit, on B3LYP-D4's structures and vibrations of the lowest forms that a learned potential proposed, at 25 °C. Any CCSD(T) has ωB97M-V's outer waters. All methods share their arrangements, which scatter by about 6 kJ/mol a solute, so small differences between members may be chance. Against 76 potentials that were measured, or follow from measured constants, ωB97M-V's values with 12 outer waters were 0.20 V off on average (34% of their mean size), with a mean error of +0.12. The other methods' average misses were: PBE0-D3(BJ) 0.19, r²SCAN-D4 0.31, CCSD(T) 0.08 (on 12). Between like-charged cases that differ only in the ion or the ligand, the 104 changes were off by 35% of their measured mean size, and 96% of the 83 of 0.2 V or more had the right sign. Within one oxidation state, the 46 changes were off by 14% of their measured mean size, and 100% of the 35 of 0.2 V or more had the right sign. The check of ωB97M-V, whose marks were 0.3 V, 50% and 85%, was passed."], "members": [{"member": "Ge", "note": "[GeCl₂(OH)₂(H₂O)] + 2 H⁺ + 2 e⁻ ⇌ [GeCl₂(H₂O)] + 2 H₂O.", "ωB97M-V": -0.08, "PBE0-D3(BJ)": -0.01, "r²SCAN-D4": -0.16, "CCSD(T)": 0.01}, {"member": "Sn", "note": "[SnCl₂(OH)₂(H₂O)₂] + 2 H⁺ + 2 e⁻ ⇌ [SnCl₂(H₂O)] + 3 H₂O.", "ωB97M-V": 0.19, "PBE0-D3(BJ)": 0.37, "r²SCAN-D4": 0.15, "CCSD(T)": 0.18}, {"member": "Pt", "note": "[PtCl₂(OH)₂(H₂O)₂] + 2 H⁺ + 2 e⁻ ⇌ [PtCl₂(H₂O)₂] + 2 H₂O.", "ωB97M-V": 1.15, "PBE0-D3(BJ)": 1.12, "r²SCAN-D4": 0.83, "CCSD(T)": 1.11}], "agreement": {"margin": 0.05, "all methods": {"on_each_member's_sign": {"agree": 2, "disagree": 0, "too_close_to_tell": 1}, "on_each_pair's_order": {"agree": 3, "disagree": 0}}, "PBE0-D3(BJ) against ωB97M-V": {"on_each_member's_sign": {"agree": 2, "disagree": 0, "too_close_to_tell": 1}, "on_each_pair's_order": {"agree": 3, "disagree": 0}, "mean_difference": 0.0733, "mean_absolute_difference_as_percent_of_the_mean_size": 19.7, "mean_absolute_difference_in_changes_between_members_as_percent_of_their_mean_size": 17.1}, "r²SCAN-D4 against ωB97M-V": {"on_each_member's_sign": {"agree": 3, "disagree": 0}, "on_each_pair's_order": {"agree": 3, "disagree": 0}, "mean_difference": -0.147, "mean_absolute_difference_as_percent_of_the_mean_size": 31.0, "mean_absolute_difference_in_changes_between_members_as_percent_of_their_mean_size": 22.8}, "CCSD(T) against ωB97M-V": {"on_each_member's_sign": {"agree": 2, "disagree": 0, "too_close_to_tell": 1}, "on_each_pair's_order": {"agree": 3, "disagree": 0}, "mean_difference": 0.0133, "mean_absolute_difference_as_percent_of_the_mean_size": 9.9, "mean_absolute_difference_in_changes_between_members_as_percent_of_their_mean_size": 10.6}}}, {"quantity": "standard potential against the hydrogen electrode, in V, with no outer waters", "methods_and_checks": ["Single points in def2-TZVPD and SMD water, with any CCSD(T) in a local approximation (DLPNO) and near its basis limit, on B3LYP-D4's structures and vibrations of the lowest forms that a learned potential proposed, at 25 °C. Each species' form was chosen by ωB97M-V, allowing for outer waters, and so needn't be its lowest without them, or in another method. Against 76 potentials that were measured, or follow from measured constants, ωB97M-V's values with no outer waters were 0.47 V off on average (83% of their mean size), with a mean error of +0.43. The other methods' average misses were: PBE0-D3(BJ) 0.36, r²SCAN-D4 0.27, LC-ωPBE-D3(BJ) 0.44, CCSD(T) 0.29 (on 12). Between like-charged cases that differ only in the ion or the ligand, the 104 changes were off by 29% of their measured mean size, and 99% of the 83 of 0.2 V or more had the right sign. Within one oxidation state, the 46 changes were off by 18% of their measured mean size, and 100% of the 35 of 0.2 V or more had the right sign. The check of ωB97M-V, whose marks were 0.3 V, 50% and 85%, was missed."], "members": [{"member": "Ge", "note": "[GeCl₂(OH)₂(H₂O)] + 2 H⁺ + 2 e⁻ ⇌ [GeCl₂(H₂O)] + 2 H₂O.", "ωB97M-V": 0.03, "PBE0-D3(BJ)": 0.04, "r²SCAN-D4": -0.09, "LC-ωPBE-D3(BJ)": -0.1, "CCSD(T)": 0.12}, {"member": "Sn", "note": "[SnCl₂(OH)₂(H₂O)₂] + 2 H⁺ + 2 e⁻ ⇌ [SnCl₂(H₂O)] + 3 H₂O.", "ωB97M-V": 0.45, "PBE0-D3(BJ)": 0.54, "r²SCAN-D4": 0.36, "LC-ωPBE-D3(BJ)": 0.37, "CCSD(T)": 0.44}, {"member": "Pt", "note": "[PtCl₂(OH)₂(H₂O)₂] + 2 H⁺ + 2 e⁻ ⇌ [PtCl₂(H₂O)₂] + 2 H₂O.", "ωB97M-V": 1.24, "PBE0-D3(BJ)": 1.18, "r²SCAN-D4": 0.9, "LC-ωPBE-D3(BJ)": 1.23, "CCSD(T)": 1.21}], "agreement": {"margin": 0.05, "all methods": {"on_each_member's_sign": {"agree": 2, "disagree": 1}, "on_each_pair's_order": {"agree": 3, "disagree": 0}}, "PBE0-D3(BJ) against ωB97M-V": {"on_each_member's_sign": {"agree": 2, "disagree": 0, "too_close_to_tell": 1}, "on_each_pair's_order": {"agree": 3, "disagree": 0}, "mean_difference": 0.0133, "mean_absolute_difference_as_percent_of_the_mean_size": 9.3, "mean_absolute_difference_in_changes_between_members_as_percent_of_their_mean_size": 12.4}, "r²SCAN-D4 against ωB97M-V": {"on_each_member's_sign": {"agree": 2, "disagree": 0, "too_close_to_tell": 1}, "on_each_pair's_order": {"agree": 3, "disagree": 0}, "mean_difference": -0.183, "mean_absolute_difference_as_percent_of_the_mean_size": 32.0, "mean_absolute_difference_in_changes_between_members_as_percent_of_their_mean_size": 20.7}, "LC-ωPBE-D3(BJ) against ωB97M-V": {"on_each_member's_sign": {"agree": 2, "disagree": 0, "too_close_to_tell": 1}, "on_each_pair's_order": {"agree": 3, "disagree": 0}, "mean_difference": -0.0733, "mean_absolute_difference_as_percent_of_the_mean_size": 12.8, "mean_absolute_difference_in_changes_between_members_as_percent_of_their_mean_size": 9.9}, "CCSD(T) against ωB97M-V": {"on_each_member's_sign": {"agree": 2, "disagree": 0, "too_close_to_tell": 1}, "on_each_pair's_order": {"agree": 3, "disagree": 0}, "mean_difference": 0.0167, "mean_absolute_difference_as_percent_of_the_mean_size": 7.6, "mean_absolute_difference_in_changes_between_members_as_percent_of_their_mean_size": 9.9}}}]}